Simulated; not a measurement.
{"formula": "Ga3AlAs4", "space_group": "P-43m", "property": "point defect", "of": {"defect": "As on Ga's site"}, "method": {"name": "r²SCAN supercell at one k-point, searched from several starting structures in PBEsol, corrected for its size, and set against HSE06's band edges, with the energies of the states that are stable or nearly so from a larger supercell of 96 atoms", "program": "VASP 6.6.1, with our DFT code for the band edges and the permittivity, and pydefect 0.10.1 for the correction", "known_error": "This sort of defect wasn't checked systematically, but donors' levels deeper than 0.1 eV were 0.4 eV from measured ones on average, and anion vacancies' 0.6 eV; formation energies were 0.5 eV off for Schottky and Frenkel pairs, nearly all in halides, and a like calculation of neutral oxygen vacancies was 0.8 eV off; those tests had no larger supercell."}, "notes": ["Charges from +2 to 0 were calculated, in a supercell of 48 atoms whose images lie 9.8 Å apart. There, at one mean-value k-point, away from Γ, VASP relaxed seven defect structures with PBEsol, and then, with r²SCAN, the best at each charge that the defect held. A relaxation stops, often at its first step in the second functional, once it is predicted to gain under 4 meV more in the first or 8 meV in the second, and that gain is counted. One that runs out of steps may have up to 50 meV left. The size correction (after Kumagai and Oba) uses a static permittivity of 12.6.", "Only the nearest neighbours are listed, so longer bonds may be left out.", "The remaining notes are on the crystal's structure and ground state.", "The gap in r²SCAN is typically 20 to 30% too narrow, by our tests."], "caution": "Some of these results are doubtful; see the notes after them.", "values": {"host_band_gap_eV": 1.66, "stable_charges": [2, 1, 0], "further_charges_may_be_stable": true, "transition_levels": [{"charges": "+2/+1", "above_valence_band_eV": 0.43, "below_conduction_band_eV": 1.23}, {"charges": "+1/0", "above_valence_band_eV": 0.87, "below_conduction_band_eV": 0.79}], "formation_energy_with_fermi_level_at_valence_band_top_eV": {"+2": 0.33, "+1": 0.75, "0": 1.62}, "formation_energy_with_fermi_level_in_mid_gap_eV": 1.58, "growth_for_these_energies": {"favours_the_defect": "most", "chemical_potentials_from_elements_at_0_K_eV": {"As": 0.0, "Ga": -0.91}, "in_equilibrium_with": ["elemental As", "solid AlAs from the Materials Project"]}, "opposite_growth": {"chemical_potentials_from_elements_at_0_K_eV": {"As": -0.91, "Ga": 0.0}, "in_equilibrium_with": ["elemental Ga", "solid AlAs from the Materials Project"], "adds_to_formation_energy_eV": 1.81}, "unpaired_electrons": {"+2": 0, "+1": 1, "0": 0}, "capture_of_a_carrier": {"charge_before": 0, "captures": "hole", "zero_phonon_line_eV": 0.87, "relaxation_energy_eV": 0.1, "mean_phonon_energy_meV": null, "huang_rhys_factor": null, "classical_barrier_to_nonradiative_capture_eV": null, "emission_peak_if_radiative_eV": 0.77, "emission_width_at_300_K_eV": 0.17}}, "structure": {"cell": {"a": 5.671}, "sites": [["Ga", "3c", 0, 0.5, 0.5], ["Al", "1a", 0, 0, 0], ["As", "4e", 0.2498, 0.2498, 0.2498]], "relaxed_in": "r²SCAN", "starting_structure": "an ordered model of a disordered alloy, made by putting other elements into a structure from the Materials Project or the Crystallography Open Database and relaxing it with the learned potential PET-OMat"}, "ground_state": {"method": "r²SCAN", "program": "our DFT code", "energy_above_hull_meV_per_atom": 3, "magnetic_order": "none"}, "notes_on_the_results": {"notes": ["Aligned by the mean electrostatic potential, HSE06's valence-band top lies 0.18 eV below r²SCAN's, and its conduction-band bottom 0.20 eV above r²SCAN's, whose gap is 1.28 eV with the supercell's settings. Unless it is said below, a deep level stays put while those edges move, so its depth changes by that edge's shift.", "With r²SCAN, VASP also relaxed the states that are stable or nearly so in a larger supercell, of 96 atoms whose images lie 13.9 Å apart, and corrected them likewise. That changed their energies by −0.01 eV at +2, −0.01 eV at +1 and 0.00 eV at 0. The results include those changes, while the structures, the relaxation that follows a capture and any other state's energy are the first cell's. Counting from the valence-band top, the first cell alone gave (+2/+1) at 0.44 eV; (+1/0) at 0.85 eV.", "At a charge of +2, it has 4 As at 2.48 Å, where Ga had 4 As at 2.46 Å. At a charge of +1, with one unpaired electron and 76% of the atoms' spin on five As, it has 4 As at 2.54 Å, where Ga had 4 As at 2.46 Å. At a charge of 0, it has 4 As at 2.58 to 2.61 Å, where Ga had 4 As at 2.46 Å.", "These energies put the crystal 3 meV per atom above its competing phases of other formulas, which is within the functional's error, so it is taken as level with them, which narrows the chemical potentials' range or fixes them.", "At a charge of 0 the defect can capture a hole from the valence-band top, which frees 0.87 eV. The atoms then move, by 1.5 amu^½ Å in mass-weighted distance, and give 0.10 eV to phonons, so the emission peaks at 0.77 eV. Of that relaxation, 0.03 eV is the correction for the cell's size, mostly for the ions' polarisation beyond it. The motion and its forces are only those within the cell. They relax too little within the cell for the phonons' energy to be told from noise, but by a classical estimate the band is 0.17 eV wide at half its height at 300 K. As it came, that energy is 30 meV, for a Huang–Rhys factor of 3.3, which is only for information. The two states' parabolas cross 1.5 eV up, which is the classical barrier to capture without light. Any error in HSE06's gap passes into these energies. With so little relaxation the barrier can't be told from noise either. In our tests in GaN, this method's emission peaks were 0.15 to 0.9 eV too low.", "No run was made at a negative charge, since the search stops where PBEsol shows no level of the defect's own for more electrons, so such a state isn't ruled out."]}, "run_times": {"this_property": ["Our DFT code, r²SCAN single point (8 atoms, 54 k-points): 5 s on 4 vCPUs (AMD EPYC).", "Our DFT code, HSE06 single point with band energies (8 atoms, 5×5×5 k-mesh, bands at 1 k-point): 34 s on 16 vCPUs (AMD EPYC).", "Our DFT code, r²SCAN single point with band energies (8 atoms, 5×5×5 k-mesh, bands at 4 k-points): 5 s on 4 vCPUs (AMD EPYC).", "Our DFT code, r²SCAN DFPT Γ-point phonons, permittivity and Born charges with their ground state (8 atoms, 128 k-points, 432-point k-mesh for the density and further k-points of its own for the field's response): 35 s on 16 vCPUs (AMD EPYC).", "pydefect, finite-size charge corrections, 9 runs: 2 to 3 s each on 4 vCPUs (AMD EPYC), summing to 20 s.", "Its runs, timed or not, include those on the perfect crystal, and any on an element, but not those behind its hull of competing phases."]}}